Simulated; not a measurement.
{"formula": "RbRuF5", "space_group": "C2/c", "property": "band gap", "method": {"name": "HSE06, without phonons or spin–orbit coupling", "program": "dft", "known_error": "In our one test on a magnet of a 4d or 5d metal HSE06's gap was about 2 eV wider than the measured one, and in 44 magnetic insulators of 3d metals it missed by 0.7 eV on average."}, "notes": ["HSE06's band edges were sought on its k-mesh, at points where the ground state's bands lie at or near their edges, and where its own levels pointed to a narrower gap. So a place that symmetry doesn't fix is usually taken from those bands, and is only rough.", "Excitations within a partly filled d shell can absorb light far below this gap.", "Coordinates of k are in the reciprocal axes of the conventional cell.", "The remaining notes are on the crystal's structure and ground state.", "r²SCAN can choose the wrong magnetic order, or give one to a crystal that really has none."], "caution": "The crystal's structure or ground state is in some doubt; see the notes after the results.", "values": {"band_gap_eV": 2.52, "gap_type": "direct", "valence_top_at": "near k = (0.43, 0.03, −0.51)", "conduction_bottom_at": "near k = (0.43, 0.03, −0.51)", "least_direct_gap_eV": 2.52}, "structure": {"cell": {"a": 7.92, "b": 7.772, "c": 7.519, "beta": 93.48}, "sites": [["Rb", "4e", 0, 0.5362, 0.25], ["Ru", "4a", 0, 0, 0], ["F", "4e", 0, -0.0854, 0.25], ["F", "8f", 0.0674, 0.2293, 0.0663], ["F", "8f", 0.2307, 0.0556, 0.4947]], "relaxed_in": "r²SCAN", "starting_structure": "a calculated one from the Alexandria database"}, "ground_state": {"method": "r²SCAN", "program": "dft", "energy_above_hull_meV_per_atom": 29, "band_gap_eV": 0.72, "magnetic_order": "antiferromagnetic"}, "notes_on_the_results": {"notes": ["The valence bands are as high at the zone-boundary point k = (0, 0, 0.5), to within 0.01 eV.", "The conduction bands are as low at the zone-boundary point k = (0.5, 0.5, −0.5), to within 0.01 eV.", "The remaining notes are on the crystal's structure and ground state.", "The crystal's relaxation moved far from the starting structure.", "The crystal lies 29 meV per atom above another structure of this formula, one built by analogy in space group P2_12_12_1.", "Against the structure on which the magnetic orders were first compared, the lowest one's relaxation shifts atoms by up to 0.09 Å.", "The ground state leaves out spin–orbit coupling, which is strong on Ru, and can change or remove the moments, and with them the order and any gap."]}, "run_times": {"this_property": ["HSE06 single point with band energies (14 atoms, 32 k-points, bands at 1 k-point, spin-polarised): 45 s on 16 vCPUs (Intel Xeon)."]}}